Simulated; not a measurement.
{"film": "amorphous Sn–Zn oxide (Sn:Zn = 1:2)", "defect": "an oxygen vacancy", "series": "Oxygen vacancies in amorphous Sn–Zn oxide (Sn:Zn = 1:2), from site to site", "method": "Plane-wave PAW DFT in our DFT code, at the one k-point (¼, ¼, ¼) and at the film's own fixed lattice. r²SCAN found the structures, with the middle of a smooth cutoff at 330 eV in the searches and then at 540 eV. HSE06, DD-PBE0 and HISS are single points at those structures, at 510 eV. DD-PBE0 has 1/ε∞ = 0.269 of exact exchange, by the film's calculated ε∞, and HISS is a double range-separated hybrid. An even number of electrons was relaxed without spin, and then tested for a lower magnetic state in r²SCAN, but in the hybrids only at saddles with a narrow gap. \"HSE06, relaxed\" is no single point, but has each structure converged again in HSE06. At each charge DFT relaxed starting structures about the site, and for a full shell that stayed there a learned potential proposed more. The lowest form at the site was taken, which needn't be the lowest in the cell. Where hops were searched, it then settled, step by step, into any lower minimum that it reaches with its electrons kept, either over less than 0.2 eV or, if that minimum is no hop away, by a way no higher than its lowest hop. Values are for the settled form unless they say otherwise. A vacancy lies at that O site of the perfect film which is left over when all O are matched to those by the least movement, so it can move while trapped electrons stay on some of the same metals. An ionised one often settles at another site, and its main level then includes that move. Annealing, which wasn't done, would let an ionised one find lower sites and the glass close up further about it, and so raise its levels. Where no other start held two electrons, some moved metals or an O by 1 to 3 Å to make room for them, and how fast such a form arises is unknown. A formation energy has the Fermi level at the conduction edge, counts O from ½O₂ and H from ½H₂ at rest, and has Kumagai and Oba's correction for a charge's images. A level (q/q′) is the Fermi level at which those charges tie. Levels are counted from the same method's conduction edge in the perfect cell, with its atoms at rest, so a negative one is in the gap and a positive one in the band. That edge is at Γ, from a 2×2×2 mesh. Electrons that spread over more than a quarter of the atoms are the band's, and give no value. Atoms' shares and charges, lengths and harmonic wavenumbers are r²SCAN's. A free energy adds the ideal gas and three modes for each atom that comes or goes, and no other change in the film's vibrations or edges. To see whether the glass itself had relaxed, each full shell's form was undone, with any missing O put back in the best of up to 25 holes. A form one hop away wasn't, and may include such a gain. It's the end of one of the lowest few hops, and others may end lower. A metal counts as bonded to O and to H within 2.6 and 2.35 Å for Sn and 2.5 and 2.25 Å for Zn. A bond to O is broken or made if it passes that by 0.15 Å on both sides. Coordinates are in Å from the O, the vacant site, the H or the middle of two H.", "film's_making": "The film is modelled by 6 cubic and periodic cells of 154 atoms, with no surface and no hydrogen of their own. They're fully oxidised (Sn at +4, Zn at +2), so no cation dopes them, and they have no carriers. A learned potential cooled each from a melt, at 30 K/ps from 1,900 to 700 K, at no pressure. Its cations began mixed at random, and cells so small can't show whether they would separate. 1 more of this film's cells was dropped for beginning to crystallise. r²SCAN relaxed the cells to zero pressure, though a cube keeps a shear stress, mostly of 1 to 2 GPa, and aged them: it put a vacancy (neutral, and +2) or a proton at each O, or a hydride beside each metal atom, relaxed, undid that and relaxed again, and kept forms that were over 0.04 eV lower with no O–O or metal–metal bond. A wider search can still find lower ones. A sputtered or ALD film isn't made so, and its structure may differ.", "known_errors": "A random sample of defects was repeated, across some tens of amorphous oxides of In or Sn with various other cations. At the same structures, 34 r²SCAN levels differed in VASP by 0.03 eV, and 70 formation energies by 0.05 (root mean squares; 2 and 4% of the gap). From each method's conduction edge, 136 levels lay on average 0.53 eV higher in r²SCAN than in the RPA with G₀W₀'s edge, and 0.38 higher in HSE06 (20 and 14% of G₀W₀'s gap). DD-PBE0's and HISS's differed from the RPA's by 2 and 4% of it (root mean squares), though their gaps are 19 and 23% wider. None of those was a one-electron level, or that of a hydroxyl's own search. The following tests are of the same methods in amorphous In–Ga–Zn oxides, and not in this film. At 34 sites r²SCAN's search was repeated with twice the effort and another seed. Of their 60 forms, 49 kept their energy within 0.05 eV. Seven came out lower, by up to 0.4 eV (about 30% of r²SCAN's gap), and four higher, by up to 0.75. Forms in five compositions were relaxed again in cells eight times as large, in r²SCAN at the lower cutoff and with no new search. Some bare vacancies then gave their electrons to the band, and fell by 0.4 to 1.5 eV (30% of r²SCAN's gap or more), so the small cell can hold forms that a film wouldn't. They were all three neutral ones whose filled level lay within 0.3 eV of the conduction edge, three of 13 from there to 0.7, and seven of nine at +1 within 0.6, but none of 13 deeper forms. With electrons kept at the defect, 39 levels moved by 0.05 eV (root mean square; 4% of that gap), and 81 formation energies by 0.06, but 20 others, in which more than five atoms move over 0.5 Å, by 0.18 (15%). Where the ionised vacancy barely stays at its site, how far it settles depends on the search. ", "lab_check": "Nothing that this method gives for defects in this film has been checked against measurements. Against six measured amorphous oxides with Sn or Mg, HSE06's gaps were on average 31% too narrow, and HISS's and DD-PBE0's 12 and 15% off (root mean squares). What follows is of the same method in oxides of In, Ga and Zn alone. We found no measured thermodynamic level or formation energy of this defect in an amorphous film, so those and their trends with composition are unchecked. In crystalline ZnO, each method makes the vacancy deep, with no stable +1 charge, as is observed. Its filled level's depth there was 32% (1.0 eV) less than its absorption peak's energy in HSE06, which misses our bar of 0.8 eV, and 9 to 11% less in DD-PBE0 and HISS. With no bar set, 53 neutral vacancies' filled levels in amorphous InGaZnO₄ were compared with the mean optical depths of states in two sorts of transistor, which were put down to vacancies only by comparison with DFT. On average HSE06's were 17 and 31% too shallow, DD-PBE0's 36 and 13% too deep, and HISS's within 15%. HSE06's gap of amorphous InGaZnO₄ is 21% under measured ones, and DD-PBE0's and HISS's are 8 to 9% over.", "cell": {"atoms": "Sn22 Zn44 O88", "side_Å": 12.39, "film's_density_g/cm³": 5.98}, "site": "cell 2, site 92 (Sn3Zn), an O that was chosen at random, apart from its cell's others", "that_O_in_the_perfect_film": {"its_metals_(and_how_many_O_each_has)": "Sn at 2.06 Å (6 O), Zn at 2.08 Å (4 O), Sn at 2.14 Å (6 O), Sn at 2.38 Å (6 O)", "Bader_charge_e": -1.32, "electron's_potential_energy_over_the_mean_at_O_eV": -0.59, "atoms_within_3.5_Å_xyz": "O 0.00 0.00 0.00; Sn 0.56 -0.04 1.99; Zn -2.02 0.39 -0.28; Sn 1.26 1.54 -0.77; Sn 1.42 -1.70 -0.86; O 1.83 1.41 1.22; O -2.10 -1.51 -0.83; O 1.90 -1.56 1.26; O 2.46 -0.04 -1.36; O -0.20 2.89 -0.18; Zn -1.39 -2.49 0.65; O -0.63 -1.66 2.40; O 0.43 -1.48 -2.60; O 0.38 1.67 -2.57; O 0.22 -3.11 -0.26; O -0.58 1.50 2.79; O -2.47 1.50 -1.78; O -3.13 0.53 1.35"}, "cell's_gap_eV": {"r²SCAN": 1.32, "HSE06": 2.46, "DD-PBE0": 3.35, "HISS": 3.39, "HSE06, relaxed": 2.54}, "calculated_static_permittivity_in_the_correction": 14.5, "charges": [{"charge": "+2", "starting_structures": "27, of which 2 went to another place or bonding", "film's_change": {"furthest_move": "O by 1.06 Å", "move_over_0.5_Å": "7 O, 4 Zn and 1 Sn", "bonds_broken": "1 Sn–O and 5 Zn–O", "bonds_made": "1 Sn–O and 5 Zn–O"}, "atoms_within_3.5_Å_xyz": "O -1.46 -1.04 -0.80; Sn 1.32 1.35 -0.83; Zn -2.12 0.67 -0.20; O -0.45 2.21 -0.06; Sn 0.59 -0.13 2.26; O 1.70 1.23 1.20; O 2.41 -0.34 -1.18; Zn -1.38 -2.39 0.53; O 1.80 -1.55 1.56; O 0.29 1.52 -2.51; O -0.75 -1.65 2.39; O 0.35 -3.01 -0.23; Sn 1.59 -2.19 -1.47; O 0.50 -1.30 -2.86; O -0.62 1.40 2.91", "formation_energy_eV": {"r²SCAN": 3.97, "HSE06": 4.05, "DD-PBE0": 4.83, "HISS": 4.95, "HSE06, relaxed": 4.14}, "of_which_the_images'_correction_in_r²SCAN_eV": 0.3, "a_lower_form_one_hop_away": {"hop": "the vacancy moves", "barrier_in_r²SCAN_eV": 0.28, "formation_energy_eV": {"r²SCAN": 3.37, "HSE06": 3.36, "DD-PBE0": 4.1, "HISS": 3.99, "HSE06, relaxed": 3.46}}}, {"charge": "+1", "starting_structures": "5", "trapped_electrons": {"of_the_highest_filled_level": "Sn with 5 O has 26% (and gains 0.51 e)"}, "film's_change": {"furthest_move": "O by 1.13 Å", "move_over_0.5_Å": "3 O, 2 Zn and 1 Sn", "bonds_broken": "1 Zn–O", "bonds_made": "1 Sn–O and 2 Zn–O"}, "trapped_electrons'_Kohn–Sham_level_eV": {"r²SCAN": -0.46, "HSE06": -1.02, "DD-PBE0": -1.82, "HISS": -1.58, "HSE06, relaxed": -1.07}, "formation_energy_eV": {"r²SCAN": 4.07, "HSE06": 4.04, "DD-PBE0": 4.45, "HISS": 4.69, "HSE06, relaxed": 4.11}, "of_which_the_images'_correction_in_r²SCAN_eV": 0.05}, {"charge": "0", "starting_structures": "41", "trapped_electrons": {"of_the_highest_filled_level": "Sn with 5 O has 18% (and gains 0.75 e), Zn with 3 O has 16% (and gains 0.37 e)", "closest_of_those_metals": "Sn–Zn at 2.70 Å, against 3.71 in the perfect film"}, "has_settled_at_another_O_site": {"its_metals_(and_how_many_O_each_has)": "Zn at 2.02 Å (4 O), Zn at 2.09 Å (4 O), Sn at 2.15 Å (6 O), Sn at 2.17 Å (6 O)", "Bader_charge_e": -1.31, "electron's_potential_energy_over_the_mean_at_O_eV": -0.58}, "from_the_chosen_site_Å": 2.76, "film's_change": {"furthest_move": "O by 2.84 Å", "move_over_0.5_Å": "5 O, 7 Zn and 1 Sn", "bonds_broken": "1 Sn–O and 7 Zn–O", "bonds_made": "3 Sn–O and 7 Zn–O"}, "atoms_within_3.5_Å_xyz": "Zn 1.23 0.45 0.09; Sn -1.19 1.43 0.77; O -1.27 -1.30 -1.27; Zn -1.17 -1.56 1.42; O 2.10 -0.85 1.27; O 0.54 1.25 -2.43; O -2.57 -0.19 1.20; O -2.01 1.70 -1.11; Sn -0.37 -0.54 -2.86; Zn 1.07 0.48 2.75; O -0.03 -1.13 2.89; O 2.89 0.75 -0.93; O 2.21 1.80 1.47; O -0.12 3.20 0.05; Zn -3.12 -0.92 -0.63; O -0.12 2.11 2.71", "trapped_electrons'_Kohn–Sham_level_eV": {"r²SCAN": -0.77, "HSE06": -1.45, "DD-PBE0": -2.26, "HISS": -2.05, "HSE06, relaxed": -1.51}, "formation_energy_eV": {"r²SCAN": 3.45, "HSE06": 3.27, "DD-PBE0": 3.32, "HISS": 3.77, "HSE06, relaxed": 3.27}, "a_lower_form_one_hop_away": {"hop": "the vacancy moves", "barrier_in_r²SCAN_eV": 0.74, "formation_energy_eV": {"r²SCAN": 2.67, "HSE06": 2.43, "DD-PBE0": 2.46, "HISS": 2.74, "HSE06, relaxed": 2.44}}, "formation_energy_at_the_chosen_site,_before_it_settles_eV": {"r²SCAN": 3.84, "HSE06": 3.52, "DD-PBE0": 3.56, "HISS": 3.83, "HSE06, relaxed": 3.54}}], "level_(+2/0)_from_the_conduction_edge_eV": {"r²SCAN": -0.26, "HSE06": -0.39, "DD-PBE0": -0.76, "HISS": -0.59, "HSE06, relaxed": -0.43}, "that_level_with_the_lower_forms_one_hop_away_eV": {"r²SCAN": -0.35, "HSE06": -0.47, "DD-PBE0": -0.82, "HISS": -0.63, "HSE06, relaxed": -0.51}, "stable_charge_at_the_conduction_edge,_before_any_hop": {"r²SCAN": "0", "HSE06": "0", "DD-PBE0": "0", "HISS": "0", "HSE06, relaxed": "0"}, "those_methods_agree_on_it": true, "levels_with_every_charge_at_the_chosen_site_eV": {"(+2/0)": {"r²SCAN": -0.06, "HSE06": -0.27, "DD-PBE0": -0.64, "HISS": -0.56, "HSE06, relaxed": -0.3}, "(+2/+1)": {"r²SCAN": 0.11, "HSE06": -0.02, "DD-PBE0": -0.38, "HISS": -0.26, "HSE06, relaxed": -0.03}, "(+1/0)": {"r²SCAN": -0.23, "HSE06": -0.51, "DD-PBE0": -0.89, "HISS": -0.86, "HSE06, relaxed": -0.57}}, "correlation_energy_U_there,_the_second_electron's_level_less_the_first's_eV": {"r²SCAN": -0.34, "HSE06": -0.5, "DD-PBE0": -0.52, "HISS": -0.6, "HSE06, relaxed": -0.54}, "repeats": [{"method": "Exact exchange with RPA correlation in our DFT code, on r²SCAN's orbitals, with a screening cutoff of 200 eV and at the same k-point and structures. The program warns of so coarse a mesh, but in one InGaZnO₄ cell a 2×2×2 one moved a level and two barriers by under 0.01 eV (about 1% of a barrier). The gap and the edge are G₀W₀'s, on r²SCAN, with a 2×2×2 mesh and a screening cutoff of 100 eV, and the images' correction is r²SCAN's.", "cell's_gap_eV": 2.84, "level_(+2/0)_from_the_conduction_edge_eV": -0.81}], "notes": ["At charge +1, in r²SCAN, the highest filled level lies over the conduction edge or within 0.6 eV of it, so in a larger cell the band may take its electrons."], "note_on_the_runs": "A run of rough relaxations has up to four, with the time of all and the steps of the longest.", "run_times": ["rough r²SCAN relaxations of a search, in our DFT code, 53 runs (153 to 154 atoms): 74 to 2,813 s each on 4 vCPUs (AMD EPYC, AMD EPYC 9755, Intel Xeon).", "relaxations with a learned potential, and not DFT, 2 runs (153 atoms): 6 to 8 s each on one shared H100.", "r²SCAN relaxation and single point, in our DFT code, 7 runs (153 to 154 atoms): 126 to 943 s each on 8 vCPUs (AMD EPYC, Intel Xeon).", "single points in HSE06, DD-PBE0, HISS, with the search for lower states, in our DFT code, 5 runs (153 to 154 atoms): 34 to 131 s each on one H100.", "HSE06 relaxation and single point, in our DFT code, 5 runs (153 to 154 atoms): 20 to 55 s each on one H100.", "the molecule O₂ in each method, in our DFT code (2 atoms): 188 s on 8 vCPUs (Intel Xeon).", "r²SCAN force constants by finite differences, in our DFT code (154 atoms): 558 s on 8 vCPUs (Intel Xeon).", "single point with r²SCAN, then GW, in our DFT code (154 atoms): 36 s on one H100.", "single point with r²SCAN, then the RPA, in our DFT code, 2 runs (153 atoms): 72 to 75 s each on one H100.", "single points in r²SCAN, HSE06, DD-PBE0, HISS, with the search for lower states, in our DFT code (154 atoms): 101 s on one H100.", "single points in HSE06, with the search for lower states, in our DFT code (154 atoms): 34 s on one H100."]}